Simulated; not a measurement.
{"title": "The residual resistivity of Ti (hcp) with B between the sites, 3.1 for each 100 of all its sites", "composition, at.%": {"Ti": 97.0, "B": 3.0}, "the perfect crystal": "Ti (hcp), P6_3/mmc (194)", "series": ["The residual resistivity of Ti (hcp) with B between the sites", "The residual resistivity of Ti (hcp) with defects, about 3 for each 100 of all the crystal's sites", "The residual resistivity of conductors with B between the sites, about 3 for each 100 of all the crystal's sites"], "method": "The Kubo–Greenwood formula, summed by our own script on the levels and velocities of plane-wave PAW DFT in VASP 6.6.1, in r²SCAN, PBEsol and LDA, all on structures that PBEsol relaxed at 520 eV on 2×2×2 k-points. Each method has one self-consistent run on each cell, on 8 other inequivalent k-points, at 400 eV, with a Gaussian smearing of 0.1 eV and the PBE PAW datasets B and Ti_pv. The runs have no spin, and no moments were tried. A periodic cell conducts perfectly by itself, so each one's conductivity, as a mean over directions, was summed with an added scattering rate η of 0.1 to 0.5 eV (a Lorentzian's half width), and fitted to 1/(ρ + aη) + cη. The result is the cells' mean ρ, and the extrapolation is our own. The atoms are at rest, so it leaves out phonons, as well as grain boundaries, surfaces, spin–orbit coupling and localisation beyond the cell.", "structures found by": "Three supercells of different shapes each had 192 Ti sites. In each, 6 B atoms were put at random, but at least 2.45 Å apart, on images of one place. That place is the lowest that the learned potential PET-MAD found for a lone one, by relaxing it from 4 holes and points between neighbours. Each cell was shaken and relaxed on PET-MAD, and PBEsol then relaxed its atoms and its cell. The disorder is frozen in, and wasn't annealed. We didn't calculate whether the crystal would hold so much, or would hold it in this form, so a real film may instead have other defects, clusters or a second phase.", "our tests": "We compared about 680 of our results with about 3 defects for each 100 sites, in PBEsol, with the dilute limit by another method and program, which they needn't match exactly. In hosts with ample carriers, about 530 defects with no spin gave a median of 0.99 times that limit, with four fifths between 0.78 and 1.22 times, and all between 0.3 and 2.5. Another 70 weak scatterers, whose limit is under 5 µΩ·cm, gave 0.8 to 2.3 times, and 34 that were run with spin 0.2 to 1.9. In semimetals and other hosts with few carriers, 46 gave 0.1 to 3.3 times. That leaves out the cases that we call unresolved and ten whose guests lay in another place, and no larger amount was compared. The functionals share these errors, so their spread is no bound on them.", "lab check": "This method narrowly passed its lab check on crystals. r²SCAN (or PBEsol, for three with moments) was off by a factor of 1.32 on average, where our limit for passing is 1.35, against the measured residual resistivities of 21 crystals with 2 to 26% of vacancies or solutes. It gave 0.6 to 1.3 times the measured value, but 3.5 times for one nitride whose perfect crystal is unstable. It put in the right order all ten pairs that differ only in amount, and whose measured values differ by over 20%. None had interstitials or exchanged atoms, and none was of NiAl, TiN, Ru, Mo, Rh or Ir.", "results": {"r²SCAN": {"the residual resistivity, in µΩ·cm": 83.7, "the same from each cell alone, µΩ·cm": [87.6, 89.6, 73.8], "the same from η of 0.2 to 0.6 eV, µΩ·cm": 96.1, "the same for the perfect crystal, which should give zero, µΩ·cm": 4.4, "states at the Fermi level, per eV and atom": 0.79, "the perfect crystal's states there": 0.77}, "PBEsol": {"the residual resistivity, in µΩ·cm": 81.9, "the same from each cell alone, µΩ·cm": [83.2, 88.3, 74.3], "the same from η of 0.2 to 0.6 eV, µΩ·cm": 94.7, "the same for the perfect crystal, which should give zero, µΩ·cm": 6.5, "states at the Fermi level, per eV and atom": 0.93, "the perfect crystal's states there": 0.94}, "LDA": {"the residual resistivity, in µΩ·cm": 80.8, "the same from each cell alone, µΩ·cm": [80.0, 89.0, 73.5], "the same from η of 0.2 to 0.6 eV, µΩ·cm": 93.4, "the same for the perfect crystal, which should give zero, µΩ·cm": 6.9, "states at the Fermi level, per eV and atom": 0.95, "the perfect crystal's states there": 0.99}}, "the methods' range, as % of their mean": 4, "the resistivity over the number of defects for each 100 of all the sites, µΩ·cm": {"r²SCAN": 27, "PBEsol": 26, "LDA": 26}, "each element's rough share of the states at the Fermi level within the atoms' spheres, in r²SCAN, %": {"Ti": 100, "B": 0}, "the relaxed cells, in PBEsol": {"density, g/cm³": 4.72, "the perfect crystal's density, g/cm³": 4.75, "swelling over the perfect crystal with as many sites, % by volume (unsure by 0.5 points or more)": 1.4, "a guest's mean number of host atoms within 1.25 times its distance from the second nearest": {"Ti": 6.0}, "the largest principal strain of any cell against the perfect crystal, at equal volumes, % (unsure by up to 2 points)": 0.6, "rms move of the atoms from their sites, Å": 0.12, "shortest and typical distance from an atom of the first element to the nearest of the second, Å": {"B–B": [3.32, 4.58], "B–Ti": [2.11, 2.14], "Ti–Ti": [2.62, 2.81]}}, "the first cell": {"vectors, Å": [[11.646, -0.008, 9.311], [-5.786, -10.057, 9.272], [5.8, -10.067, -9.273]], "atoms, Å": [["B", 11.5, -5.33, 2.33], ["B", 11.83, -9.92, 0.1], ["B", 4.51, -12.42, 2.31], ["B", 1.51, -2.52, 2.32], ["B", 10.51, -12.46, 2.34], ["B", 1.73, -12.57, 6.97], ["Ti", 1.47, -15.97, 1.11], ["Ti", 2.96, -16.75, 3.48], ["Ti", 0.0, -13.42, 1.12], ["Ti", 1.43, -14.29, 3.42], ["Ti", 0.07, -13.39, 5.72], ["Ti", 1.47, -14.34, 8.23], ["Ti", -1.45, -10.9, 5.8], ["Ti", 0.04, -11.77, 8.18], ["Ti", -2.89, -8.38, 5.77], ["Ti", -1.43, -9.23, 8.12], ["Ti", 2.91, -18.44, 1.15], ["Ti", 4.41, -19.27, 3.46], ["Ti", 4.42, -15.96, 5.81], ["Ti", 5.89, -16.72, 8.1], ["Ti", 2.96, -13.44, 1.09], ["Ti", 4.47, -14.31, 3.44], ["Ti", 3.03, -13.53, 5.57], ["Ti", 4.27, -14.12, 8.05], ["Ti", 1.42, -10.91, 1.15], ["Ti", 2.84, -11.73, 3.54], ["Ti", 1.36, -10.82, 5.71], ["Ti", 2.99, -11.62, 8.41], ["Ti", 1.41, -10.85, 10.52], ["Ti", 2.91, -11.7, 12.8], ["Ti", 0.01, -8.36, 1.16], ["Ti", 1.45, -9.19, 3.46], ["Ti", 0.02, -8.36, 5.81], ["Ti", 1.48, -9.23, 8.13], ["Ti", 0.04, -8.38, 10.43], ["Ti", 1.49, -9.19, 12.79], ["Ti", -1.4, -5.89, 5.77], ["Ti", 0.05, -6.71, 8.13], ["Ti", 4.38, -15.97, 1.11], ["Ti", 5.85, -16.77, 3.47], ["Ti", 2.86, -13.39, -3.5], ["Ti", 4.35, -14.3, -1.22], ["Ti", 7.36, -15.99, 5.78], ["Ti", 8.83, -16.8, 8.11], ["Ti", 5.89, -13.5, 1.04], ["Ti", 7.34, -14.24, 3.49], ["Ti", 5.88, -13.52, 5.84], ["Ti", 7.29, -14.26, 8.11], ["Ti", 5.81, -13.47, 10.41], ["Ti", 7.26, -14.27, 12.79], ["Ti", 4.34, -10.89, -3.43], ["Ti", 5.79, -11.76, -1.14], ["Ti", 4.29, -10.76, 0.99], ["Ti", 5.87, -11.72, 3.79], ["Ti", 4.22, -10.98, 5.94], ["Ti", 5.86, -11.7, 8.16], ["Ti", 4.48, -10.89, 10.54], ["Ti", 5.85, -11.74, 12.84], ["Ti", 2.87, -8.31, -3.49], ["Ti", 4.34, -9.14, -1.23], ["Ti", 2.94, -8.33, 1.17], ["Ti", 4.38, -9.3, 3.51], ["Ti", 2.93, -8.41, 5.79], ["Ti", 4.43, -9.21, 8.16], ["Ti", 2.93, -8.45, 10.43], ["Ti", 4.43, -9.22, 12.77], ["Ti", 8.84, -18.41, 5.73], ["Ti", 10.23, -19.26, 8.13], ["Ti", 1.46, -5.88, 1.16], ["Ti", 2.94, -6.74, 3.49], ["Ti", 1.49, -5.93, 5.81], ["Ti", 2.94, -6.76, 8.12], ["Ti", 7.33, -15.94, 1.15], ["Ti", 8.78, -16.79, 3.44], ["Ti", -0.04, -3.36, 1.07], ["Ti", 1.45, -4.24, 3.6], ["Ti", 5.79, -13.41, -3.46], ["Ti", 7.3, -14.31, -1.2], ["Ti", 10.24, -16.0, 10.44], ["Ti", 0.04, -16.79, 3.44], ["Ti", 8.75, -13.4, 5.85], ["Ti", 10.17, -14.28, 8.18], ["Ti", 8.74, -13.43, 10.47], ["Ti", -1.47, -14.28, 3.44], ["Ti", 7.14, -10.95, 1.26], ["Ti", 8.75, -11.75, 3.56], ["Ti", 7.33, -10.86, 5.92], ["Ti", 8.74, -11.76, 8.21], ["Ti", 7.29, -10.93, 10.49], ["Ti", 8.74, -11.74, 12.81], ["Ti", 7.3, -10.88, 15.1], ["Ti", -2.89, -11.73, 8.1], ["Ti", 5.84, -8.38, -3.5], ["Ti", 7.23, -9.28, -1.12], ["Ti", 5.78, -8.37, 1.17], ["Ti", 7.33, -9.2, 3.54], ["Ti", 5.81, -8.47, 5.82], ["Ti", 7.34, -9.2, 8.17], ["Ti", 5.86, -8.36, 10.46], ["Ti", 7.31, -9.23, 12.76], ["Ti", 5.89, -8.41, 15.08], ["Ti", -4.32, -9.17, 8.08], ["Ti", 4.38, -5.89, -3.53], ["Ti", 5.81, -6.73, -1.18], ["Ti", 4.39, -5.86, 1.15], ["Ti", 5.83, -6.76, 3.52], ["Ti", 4.37, -5.9, 5.79], ["Ti", 5.86, -6.7, 8.11], ["Ti", 4.42, -5.91, 10.42], ["Ti", 5.87, -6.71, 12.79], ["Ti", 10.2, -15.95, 5.81], ["Ti", 11.69, -16.76, 8.09], ["Ti", -2.88, -13.39, 5.77], ["Ti", 4.39, -4.21, -1.22], ["Ti", 2.98, -3.39, 1.03], ["Ti", 4.37, -4.22, 3.5], ["Ti", 2.94, -3.37, 5.82], ["Ti", 4.35, -4.26, 8.09], ["Ti", 8.82, -13.38, 1.13], ["Ti", 10.18, -14.29, 3.55], ["Ti", 1.4, -0.8, 1.02], ["Ti", 2.96, -1.63, 3.63], ["Ti", 7.22, -10.89, -3.45], ["Ti", 8.63, -11.73, -1.16], ["Ti", -0.05, -18.45, 1.12], ["Ti", 7.25, -9.22, -5.82], ["Ti", 11.65, -13.52, 5.91], ["Ti", 1.47, -14.28, -1.16], ["Ti", 10.04, -10.74, 1.12], ["Ti", 11.72, -11.71, 3.93], ["Ti", 10.1, -10.87, 5.93], ["Ti", 11.64, -11.72, 8.16], ["Ti", 10.19, -10.91, 10.48], ["Ti", -0.05, -11.74, 3.45], ["Ti", 8.68, -8.43, -3.53], ["Ti", 10.16, -9.14, -1.17], ["Ti", 8.63, -8.36, 1.18], ["Ti", 10.21, -9.26, 3.59], ["Ti", 8.78, -8.32, 5.82], ["Ti", 10.19, -9.23, 8.21], ["Ti", 8.78, -8.4, 10.49], ["Ti", -1.41, -9.23, 3.5], ["Ti", 1.47, -15.93, 5.74], ["Ti", 8.6, -6.78, -1.25], ["Ti", 7.21, -5.92, 1.21], ["Ti", 8.86, -6.67, 3.43], ["Ti", 7.3, -5.91, 5.77], ["Ti", 8.76, -6.71, 8.14], ["Ti", 7.33, -5.91, 10.44], ["Ti", 8.76, -6.69, 12.77], ["Ti", 13.16, -15.92, 5.8], ["Ti", 2.95, -16.79, -1.18], ["Ti", 5.8, -3.36, 1.19], ["Ti", 7.25, -4.18, 3.54], ["Ti", 5.79, -3.37, 5.79], ["Ti", 7.33, -4.24, 8.05], ["Ti", 11.73, -13.58, 0.99], ["Ti", 13.06, -14.21, 3.48], ["Ti", -1.47, -10.89, 10.45], ["Ti", 5.8, -1.68, 3.51], ["Ti", 10.18, -10.86, -3.44], ["Ti", 11.52, -11.74, -1.17], ["Ti", 13.22, -10.85, 5.97], ["Ti", 2.89, -11.78, -1.14], ["Ti", 11.54, -8.17, 1.4], ["Ti", 13.1, -9.24, 3.59], ["Ti", 11.65, -8.53, 5.97], ["Ti", 1.52, -9.21, -1.08], ["Ti", 9.99, -5.85, 0.89], ["Ti", 11.67, -6.82, 3.85], ["Ti", 10.15, -5.81, 5.86], ["Ti", 11.67, -6.68, 8.15], ["Ti", 10.23, -5.88, 10.44], ["Ti", 0.01, -6.73, 3.47], ["Ti", 2.88, -13.42, 10.49], ["Ti", 10.15, -4.13, 3.58], ["Ti", 8.73, -3.29, 5.85], ["Ti", 10.16, -4.15, 8.12], ["Ti", 8.76, -3.41, 10.46], ["Ti", -1.47, -4.2, 3.5], ["Ti", 7.25, -0.88, 5.83], ["Ti", 8.59, -1.64, 8.25], ["Ti", 12.94, -11.1, 1.51], ["Ti", 14.6, -11.74, 3.58], ["Ti", 5.8, -18.41, 5.79], ["Ti", 13.18, -9.15, -1.37], ["Ti", 14.37, -8.56, 1.12], ["Ti", 4.32, -9.21, -5.8], ["Ti", 7.4, -15.93, 10.34], ["Ti", 14.55, -6.76, 3.45], ["Ti", 13.19, -5.83, 5.86], ["Ti", 2.92, -6.66, -1.15], ["Ti", 11.67, -3.36, 5.84], ["Ti", 1.45, -4.17, -1.16], ["Ti", 4.32, -10.89, 15.13], ["Ti", 11.56, -1.66, 8.11], ["Ti", 15.94, -10.92, 1.18], ["Ti", 5.76, -11.71, -5.71]]}, "run_times": ["relaxations with the learned potential PET-MAD, and not DFT, 5 runs (57 to 198 atoms): 30 to 50 s each on 4 vCPUs (AMD EPYC, Intel Xeon).", "PBEsol relaxation, in VASP, 9 runs (192 to 198 atoms): 884 to 20,796 s each on 32 vCPUs (AMD EPYC).", "r²SCAN single point with optical matrix elements, in VASP, 6 runs (192 to 198 atoms): 3,721 to 9,552 s each on 32 vCPUs (AMD EPYC, Intel Xeon).", "PBEsol single point with optical matrix elements, in VASP, 6 runs (192 to 198 atoms): 2,459 to 4,247 s each on 32 vCPUs (AMD EPYC, Intel Xeon).", "LDA single point with optical matrix elements, in VASP, 6 runs (192 to 198 atoms): 2,189 to 5,031 s each on 32 vCPUs (AMD EPYC)."]}